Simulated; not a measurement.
{"formula": "SrReF6", "space_group": "Fm-3m", "property": "magnetic ground state among collinear orders", "method": {"name": "r²SCAN", "program": "dft", "known_error": "On insulators without a U in our tests, it told rightly whether a magnet has a net moment or is an antiferromagnet in 124 of 135, missed measured ordered moments by 0.4 μB on average, and gave an order to 9 of 22 that really have none. Its competing phases and elements may have used any of our builds. Put on one zero, their energies agreed within 0.13 meV per atom in nine of ten, but about one magnetic run in fifty ended in another state."}, "notes": ["The moments are spins alone, and a site's is that within a sphere whose radius is about 0.4 of its atom's shortest bond. That holds only a third to three quarters of a 4d or 5d ion's spin.", "The values with spin–orbit coupling rest on a further run, with no atom moved and the spins started along c. All the others leave it out.", "With spin–orbit coupling a gap in r²SCAN is usually too narrow, so it needn't be nearer the real one than the gap without.", "The magnetic orders were compared without spin–orbit coupling, which is strong on Re, and can change which is lowest."], "caution": "Some of these results are doubtful; see the notes after them.", "values": {"magnetic_order": "antiferromagnetic", "kind_of_order_is_decided_in_this_method": true, "net_moment_μB_per_formula_unit": 0.0, "site_moments_μB": {"Re": [1.49, -1.49], "F": [0.07, -0.07]}, "with_spin_orbit": {"sizes_of_spin_moments_μB": {"Re": 1.45}}, "without_it_on_the_same_k_points": {"sizes_of_spin_moments_μB": {"Re": 1.48}}, "list_of_orders": [{"order": "the ground state's order (spins opposed in 2/3 of the Re–Re pairs at 6.17 Å)", "energy_meV_per_magnetic_atom": -1.3}, {"order": "spins opposed in half of the Re–Re pairs at 6.17 Å", "energy_meV_per_magnetic_atom": -1.1}, {"order": "parallel spins", "energy_meV_per_magnetic_atom": 0}, {"order": "no moments", "energy_meV_per_magnetic_atom": 2007}]}, "structure": {"cell": {"a": 8.728}, "sites": [["Sr", "4a", 0, 0, 0], ["Re", "4b", 0.5, 0.5, 0.5], ["F", "24e", 0.2757, 0, 0]], "relaxed_in": "r²SCAN", "starting_structure": "a calculated one, made by putting other elements into a structure from the Materials Project or the Crystallography Open Database and relaxing it with the learned potential PET-OMat"}, "ground_state": {"method": "r²SCAN", "program": "dft", "energy_above_hull_meV_per_atom": 0}, "notes_on_the_results": {"notes": ["By their coarse meshes of k-points, the list's energies can be several meV off.", "Spins are opposed in 2/3 of the Re–Re pairs at 6.17 Å and in none at 8.73 Å. The spins form alternating (100) layers, 4.4 Å apart. With its spins parallel, the net moment is 3.00 μB per formula unit, which counts the spin outside the spheres too.", "This is the lowest state found from four collinear starts. The list's distances and energies, per Re, are from rougher runs with fewer k-points, on the structure relaxed from parallel spins. With the full k-points, and relaxed only where that promised a gain, this state lies 1.3 meV per Re below parallel spins. Relaxing this order promised next to no gain, so its structure is the one to which the parallel start relaxed. In the list, the state at +2007 is a metal.", "Without a U, the gap in r²SCAN of a compound with moments on an open d shell can be several times too narrow."]}}